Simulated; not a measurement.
{"material": "amorphous BeZrO₃ on GaN", "family": "amorphous insulators on GaN and silicon carbide", "design": {"channel": "GaN", "host": "Zr", "guest": "Be", "share": 0.5, "nitrogen": 0}, "what": "one periodic stack of amorphous BeZrO₃ and GaN(0001), with two interfaces", "formula": "Be24Ga120Zr24H18N120O81", "method": "Quenched from the melt with the learned potential PET-MAD, and partly relaxed in r²SCAN with the channel's inner planes held. The barriers use this stack's line-up, HSE06 edges for the channel, and dielectric-dependent PBE0 edges for the vibrating glass. The channel is two mirrored halves, whose backs are capped with hydrogen and face each other across a gap.", "check_against_measurements": {"summary": "Barriers for holes were compared with 18 photoemission values from three groups, mostly of simple oxides on GaN. A change of insulator within one group's values was 0.63 eV off, against 1.03 eV for predicting no change, but among the metal oxides alone it was hardly better than predicting no change. Barriers for electrons failed the same check (1.6 eV off, no better than no change), and oxynitrides, the interface's own dipole and the other properties are unchecked.", "properties": {"barrier for holes": {"bar": "missed, with an error in a change of 0.63 eV, where 0.5 was allowed and predicting no change gives 1.03", "least_change_taken_as_resolved": "0.65 eV"}}, "failed": {"barrier for electrons": "an error in a change of 1.63 eV, against a bar of 0.50 and 1.60 for predicting no change"}}, "known_limit": "Against 12 measured cases on GaN and SiC, ten of this method's conduction edges were within about 0.8 eV, as often high as low. MgO's was about 3 eV too low, and that of an oxide of Al and Ti 1.5 eV too high. So a change in the barrier for electrons between insulators was no better than predicting none.", "caveats": ["By our own rule, a cell is partly crystallised if its cations' strongest Bragg peak is over half a perfect crystal's. Glassy ones have 0.15 to 0.4 of it, and some lie between.", "The hybrid's gaps of these glasses can miss those of real films by about 2 eV either way. Silica's is 9.9 eV against a measured 8.9 (Afanas'ev and Stesmans, 2000), and MgO's barriers on GaN are 2.3 eV for holes and 0.1 for electrons, against a measured 1.2 and 2.8 (Supardan and colleagues, 2019)."], "against_photoemission": "This very pair wasn't compared. In the check's ZrO₂ on GaN, the insulator's conduction edge over the channel's valence edge is 0.32 eV below one group's measured value, and the barrier for holes is 0.75 eV above one group's measured value. This design may miss by another amount.", "quench_ps": 13.8, "partly_crystallised": false, "strongest_bragg_peak_of_the_cations": 0.178, "barriers_ev": {"electrons": 1.93, "holes": 0.971}, "r2scan_gap_at_one_k_point_ev": 2.305, "largest_force_left_ev_angstrom": 0.072, "structure_from_learned_potential": {"lattice_angstrom": [[9.567, 5.524, 0.0], [-9.567, 5.524, 0.0], [0.0, 0.0, 44.809]], "sites_fractional": [["Ga", 0.0008, 0.5009, 0.6197], ["Ga", 0.1643, 0.8388, 0.6288], ["Ga", 0.9941, 0.9963, 0.6255], ["Ga", 0.1739, 0.3341, 0.6249], ["Ga", 0.341, 0.6766, 0.6297], ["Ga", 0.3323, 0.1665, 0.6271], ["Ga", 0.5052, 0.5042, 0.6244], ["Ga", 0.667, 0.8339, 0.6236], ["Ga", 0.5006, 0.0044, 0.6244], ["Ga", 0.6599, 0.3323, 0.6268], ["Ga", 0.8334, 0.6684, 0.628], ["Ga", 0.8421, 0.1796, 0.6251], ["N", 0.1702, 0.6713, 0.6145], ["N", 0.3305, 0.0001, 0.6118], ["N", 0.1644, 0.1628, 0.6118], ["N", 0.3371, 0.5082, 0.6133], ["N", 0.5002, 0.8367, 0.6113], ["N", 0.4953, 0.3332, 0.6108], ["N", 0.6715, 0.6683, 0.6102], ["N", 0.8324, 0.0077, 0.6116], ["N", 0.6703, 0.1719, 0.6121], ["N", 0.8313, 0.4984, 0.6128], ["N", 0.9984, 0.8316, 0.6113], ["N", 0.0103, 0.3401, 0.6098], ["Ga", 0.1696, 0.6697, 0.5687], ["Ga", 0.3322, 0.0001, 0.5685], ["Ga", 0.1666, 0.1654, 0.5683], ["Ga", 0.334, 0.5019, 0.5688], ["Ga", 0.4997, 0.8335, 0.5681], ["Ga", 0.4987, 0.3327, 0.568], ["Ga", 0.6679, 0.6667, 0.5676], ["Ga", 0.8335, 0.0011, 0.5681], ["Ga", 0.6672, 0.1675, 0.5683], ["Ga", 0.8312, 0.5, 0.5681], ["Ga", 0.9998, 0.8327, 0.5685], ["Ga", 0.0012, 0.3329, 0.5667], ["N", 0.0, 0.5, 0.5539], ["N", 0.1667, 0.8333, 0.5539], ["N", 0.0, 0.0, 0.5539], ["N", 0.1667, 0.3333, 0.5539], ["N", 0.3333, 0.6667, 0.5539], ["N", 0.3333, 0.1667, 0.5539], ["N", 0.5, 0.5, 0.5539], ["N", 0.6667, 0.8333, 0.5539], ["N", 0.5, 0.0, 0.5539], ["N", 0.6667, 0.3333, 0.5539], ["N", 0.8333, 0.6667, 0.5539], ["N", 0.8333, 0.1667, 0.5539], ["Ga", 0.0, 0.5, 0.5102], ["Ga", 0.1667, 0.8333, 0.5102], ["Ga", 0.0, 0.0, 0.5102], ["Ga", 0.1667, 0.3333, 0.5102], ["Ga", 0.3333, 0.6667, 0.5102], ["Ga", 0.3333, 0.1667, 0.5102], ["Ga", 0.5, 0.5, 0.5102], ["Ga", 0.6667, 0.8333, 0.5102], ["Ga", 0.5, 0.0, 0.5102], ["Ga", 0.6667, 0.3333, 0.5102], ["Ga", 0.8333, 0.6667, 0.5102], ["Ga", 0.8333, 0.1667, 0.5102], ["N", 0.1667, 0.6667, 0.496], ["N", 0.3333, 1.0, 0.496], ["N", 0.1667, 0.1667, 0.496], ["N", 0.3333, 0.5, 0.496], ["N", 0.5, 0.8333, 0.496], ["N", 0.5, 0.3333, 0.496], ["N", 0.6667, 0.6667, 0.496], ["N", 0.8333, 1.0, 0.496], ["N", 0.6667, 0.1667, 0.496], ["N", 0.8333, 0.5, 0.496], ["N", 0.0, 0.8333, 0.496], ["N", 1.0, 0.3333, 0.496], ["Ga", 0.1667, 0.6667, 0.4523], ["Ga", 0.3333, 1.0, 0.4523], ["Ga", 0.1667, 0.1667, 0.4523], ["Ga", 0.3333, 0.5, 0.4523], ["Ga", 0.5, 0.8333, 0.4523], ["Ga", 0.5, 0.3333, 0.4523], ["Ga", 0.6667, 0.6667, 0.4523], ["Ga", 0.8333, 1.0, 0.4523], ["Ga", 0.6667, 0.1667, 0.4523], ["Ga", 0.8333, 0.5, 0.4523], ["Ga", 0.0, 0.8333, 0.4523], ["Ga", 1.0, 0.3333, 0.4523], ["N", 0.0, 0.5, 0.438], ["N", 0.1667, 0.8333, 0.438], ["N", 0.0, 0.0, 0.438], ["N", 0.1667, 0.3333, 0.438], ["N", 0.3333, 0.6667, 0.438], ["N", 0.3333, 0.1667, 0.438], ["N", 0.5, 0.5, 0.438], ["N", 0.6667, 0.8333, 0.438], ["N", 0.5, 0.0, 0.438], ["N", 0.6667, 0.3333, 0.438], ["N", 0.8333, 0.6667, 0.438], ["N", 0.8333, 0.1667, 0.438], ["Ga", 0.0, 0.5, 0.3943], ["Ga", 0.1667, 0.8333, 0.3943], ["Ga", 0.0, 0.0, 0.3943], ["Ga", 0.1667, 0.3333, 0.3943], ["Ga", 0.3333, 0.6667, 0.3943], ["Ga", 0.3333, 0.1667, 0.3943], ["Ga", 0.5, 0.5, 0.3943], ["Ga", 0.6667, 0.8333, 0.3943], ["Ga", 0.5, 0.0, 0.3943], ["Ga", 0.6667, 0.3333, 0.3943], ["Ga", 0.8333, 0.6667, 0.3943], ["Ga", 0.8333, 0.1667, 0.3943], ["N", 0.1667, 0.6667, 0.38], ["N", 0.3333, 1.0, 0.38], ["N", 0.1667, 0.1667, 0.38], ["N", 0.3333, 0.5, 0.38], ["N", 0.5, 0.8333, 0.38], ["N", 0.5, 0.3333, 0.38], ["N", 0.6667, 0.6667, 0.38], ["N", 0.8333, 1.0, 0.38], ["N", 0.6667, 0.1667, 0.38], ["N", 0.8333, 0.5, 0.38], ["N", 0.0, 0.8333, 0.38], ["N", 1.0, 0.3333, 0.38], ["H", 0.3333, 1.0, 0.3573], ["H", 0.1667, 0.1667, 0.3573], ["H", 0.3333, 0.5, 0.3573], ["H", 0.5, 0.8333, 0.3573], ["H", 0.6667, 0.6667, 0.3573], ["H", 0.6667, 0.1667, 0.3573], ["H", 0.8333, 0.5, 0.3573], ["H", 0.0, 0.8333, 0.3573], ["H", 1.0, 0.3333, 0.3573], ["Ga", 0.0031, 0.4996, 0.9982], ["Ga", 0.1697, 0.8378, 0.0006], ["Ga", 0.0054, 0.0018, 1.0], ["Ga", 0.1702, 0.3336, 0.9982], ["Ga", 0.3336, 0.663, 0.0023], ["Ga", 0.3396, 0.1694, 0.0021], ["Ga", 0.5049, 0.5008, 0.0005], ["Ga", 0.6682, 0.8347, 0.0007], ["Ga", 0.5004, 0.0013, 0.9982], ["Ga", 0.6747, 0.3395, 0.0014], ["Ga", 0.8407, 0.6703, 0.9996], ["Ga", 0.8376, 0.1673, 0.9971], ["N", 0.1669, 0.6677, 0.0138], ["N", 0.3374, 0.0011, 0.0148], ["N", 0.1707, 0.1689, 0.0142], ["N", 0.3371, 0.4973, 0.0147], ["N", 0.5014, 0.8349, 0.0142], ["N", 0.5063, 0.3361, 0.0152], ["N", 0.6722, 0.6691, 0.0139], ["N", 0.8364, 0.002, 0.0131], ["N", 0.6702, 0.1668, 0.0126], ["N", 0.8416, 0.5058, 0.0145], ["N", 0.002, 0.836, 0.0151], ["N", 0.0017, 0.3324, 0.0133], ["Ga", 0.1657, 0.6664, 0.0576], ["Ga", 0.3341, 0.9997, 0.0581], ["Ga", 0.167, 0.1673, 0.0577], ["Ga", 0.3335, 0.4987, 0.058], ["Ga", 0.5003, 0.8341, 0.0578], ["Ga", 0.501, 0.3339, 0.0584], ["Ga", 0.6678, 0.667, 0.0577], ["Ga", 0.8341, 0.001, 0.0573], ["Ga", 0.6673, 0.1661, 0.057], ["Ga", 0.8352, 0.5014, 0.0579], ["Ga", 0.0, 0.8337, 0.0581], ["Ga", 0.0, 0.333, 0.057], ["N", 0.0, 0.5, 0.0722], ["N", 0.1667, 0.8333, 0.0722], ["N", 0.0, 0.0, 0.0722], ["N", 0.1667, 0.3333, 0.0722], ["N", 0.3333, 0.6667, 0.0722], ["N", 0.3333, 0.1667, 0.0722], ["N", 0.5, 0.5, 0.0722], ["N", 0.6667, 0.8333, 0.0722], ["N", 0.5, 0.0, 0.0722], ["N", 0.6667, 0.3333, 0.0722], ["N", 0.8333, 0.6667, 0.0722], ["N", 0.8333, 0.1667, 0.0722], ["Ga", 0.0, 0.5, 0.1159], ["Ga", 0.1667, 0.8333, 0.1159], ["Ga", 0.0, 0.0, 0.1159], ["Ga", 0.1667, 0.3333, 0.1159], ["Ga", 0.3333, 0.6667, 0.1159], ["Ga", 0.3333, 0.1667, 0.1159], ["Ga", 0.5, 0.5, 0.1159], ["Ga", 0.6667, 0.8333, 0.1159], ["Ga", 0.5, 0.0, 0.1159], ["Ga", 0.6667, 0.3333, 0.1159], ["Ga", 0.8333, 0.6667, 0.1159], ["Ga", 0.8333, 0.1667, 0.1159], ["N", 0.1667, 0.6667, 0.1302], ["N", 0.3333, 1.0, 0.1302], ["N", 0.1667, 0.1667, 0.1302], ["N", 0.3333, 0.5, 0.1302], ["N", 0.5, 0.8333, 0.1302], ["N", 0.5, 0.3333, 0.1302], ["N", 0.6667, 0.6667, 0.1302], ["N", 0.8333, 1.0, 0.1302], ["N", 0.6667, 0.1667, 0.1302], ["N", 0.8333, 0.5, 0.1302], ["N", 0.0, 0.8333, 0.1302], ["N", 1.0, 0.3333, 0.1302], ["Ga", 0.1667, 0.6667, 0.1739], ["Ga", 0.3333, 1.0, 0.1739], ["Ga", 0.1667, 0.1667, 0.1739], ["Ga", 0.3333, 0.5, 0.1739], ["Ga", 0.5, 0.8333, 0.1739], ["Ga", 0.5, 0.3333, 0.1739], ["Ga", 0.6667, 0.6667, 0.1739], ["Ga", 0.8333, 1.0, 0.1739], ["Ga", 0.6667, 0.1667, 0.1739], ["Ga", 0.8333, 0.5, 0.1739], ["Ga", 0.0, 0.8333, 0.1739], ["Ga", 1.0, 0.3333, 0.1739], ["N", 0.0, 0.5, 0.1882], ["N", 0.1667, 0.8333, 0.1882], ["N", 0.0, 0.0, 0.1882], ["N", 0.1667, 0.3333, 0.1882], ["N", 0.3333, 0.6667, 0.1882], ["N", 0.3333, 0.1667, 0.1882], ["N", 0.5, 0.5, 0.1882], ["N", 0.6667, 0.8333, 0.1882], ["N", 0.5, 0.0, 0.1882], ["N", 0.6667, 0.3333, 0.1882], ["N", 0.8333, 0.6667, 0.1882], ["N", 0.8333, 0.1667, 0.1882], ["Ga", 0.0, 0.5, 0.2318], ["Ga", 0.1667, 0.8333, 0.2318], ["Ga", 0.0, 0.0, 0.2318], ["Ga", 0.1667, 0.3333, 0.2318], ["Ga", 0.3333, 0.6667, 0.2318], ["Ga", 0.3333, 0.1667, 0.2318], ["Ga", 0.5, 0.5, 0.2318], ["Ga", 0.6667, 0.8333, 0.2318], ["Ga", 0.5, 0.0, 0.2318], ["Ga", 0.6667, 0.3333, 0.2318], ["Ga", 0.8333, 0.6667, 0.2318], ["Ga", 0.8333, 0.1667, 0.2318], ["N", 0.1667, 0.6667, 0.2461], ["N", 0.3333, 1.0, 0.2461], ["N", 0.1667, 0.1667, 0.2461], ["N", 0.3333, 0.5, 0.2461], ["N", 0.5, 0.8333, 0.2461], ["N", 0.5, 0.3333, 0.2461], ["N", 0.6667, 0.6667, 0.2461], ["N", 0.8333, 1.0, 0.2461], ["N", 0.6667, 0.1667, 0.2461], ["N", 0.8333, 0.5, 0.2461], ["N", 0.0, 0.8333, 0.2461], ["N", 1.0, 0.3333, 0.2461], ["H", 0.3333, 1.0, 0.2689], ["H", 0.1667, 0.1667, 0.2689], ["H", 0.3333, 0.5, 0.2689], ["H", 0.5, 0.8333, 0.2689], ["H", 0.6667, 0.6667, 0.2689], ["H", 0.6667, 0.1667, 0.2689], ["H", 0.8333, 0.5, 0.2689], ["H", 0.0, 0.8333, 0.2689], ["H", 1.0, 0.3333, 0.2689], ["O", 0.7786, 0.0404, 0.6936], ["Zr", 0.9048, 0.0469, 0.9262], ["O", 0.328, 0.1643, 0.6686], ["Be", 0.9676, 0.6946, 0.8476], ["O", 0.8489, 0.6769, 0.8694], ["O", 0.2324, 0.5422, 0.7128], ["O", 0.6879, 0.2108, 0.7065], ["O", 0.5228, 0.6627, 0.7123], ["Zr", 0.527, 0.333, 0.9327], ["O", 0.9665, 0.2827, 0.801], ["O", 0.4852, 0.9771, 0.9571], ["O", 0.1017, 0.851, 0.8457], ["Be", 0.5859, 0.2256, 0.7853], ["O", 0.3537, 0.646, 0.8483], ["Zr", 0.4407, 0.9132, 0.7616], ["Zr", 0.8757, 0.6493, 0.773], ["O", 0.4301, 0.9218, 0.7164], ["Zr", 0.8815, 0.0508, 0.733], ["O", 0.3112, 0.1548, 0.8496], ["O", 0.3618, 0.1779, 0.9611], ["O", 0.5129, 0.3346, 0.7854], ["O", 0.4147, 0.4189, 0.8496], ["O", 0.0173, 0.7833, 0.7408], ["O", 0.1503, 0.8607, 0.9607], ["O", 0.0546, 0.8256, 0.9097], ["Zr", 0.3507, 0.6223, 0.8043], ["O", 0.9403, 0.9517, 0.6645], ["Be", 0.792, 0.9148, 0.6805], ["O", 0.1711, 0.3446, 0.9576], ["O", 0.4903, 0.3475, 0.711], ["O", 0.3124, 0.1012, 0.7273], ["Be", 0.4921, 0.0479, 0.9212], ["O", 0.6803, 0.4157, 0.8474], ["O", 0.3534, 0.233, 0.9077], ["O", 0.2672, 0.9122, 0.7783], ["O", 0.3281, 0.9833, 0.9102], ["O", 0.4854, 0.0101, 0.6651], ["Zr", 0.4957, 0.457, 0.7535], ["Be", 0.776, 0.173, 0.6868], ["O", 0.5144, 0.8772, 0.803], ["Be", 0.8449, 0.2667, 0.7817], ["O", 0.0416, 0.2517, 0.7132], ["O", 0.8412, 0.7848, 0.7897], ["Be", 0.7453, 0.5169, 0.8789], ["O", 0.5398, 0.5029, 0.9595], ["Zr", 0.0952, 0.192, 0.8037], ["O", 0.8924, 0.2621, 0.6637], ["Zr", 0.4672, 0.8043, 0.9357], ["O", 0.6239, 0.7283, 0.838], ["Be", 0.0132, 0.7725, 0.9434], ["Zr", 0.2673, 0.9849, 0.8225], ["O", 0.5428, 0.7045, 0.9092], ["Zr", 0.2066, 0.045, 0.9316], ["O", 0.9175, 0.5886, 0.8163], ["Be", 0.2101, 0.5883, 0.7436], ["O", 0.3771, 0.7237, 0.6708], ["O", 0.6099, 0.3197, 0.6659], ["Zr", 0.4932, 0.3085, 0.8301], ["Be", 0.9565, 0.4695, 0.8798], ["O", 0.827, 0.4571, 0.8981], ["O", 0.4951, 0.1218, 0.8142], ["Zr", 0.2422, 0.2712, 0.8774], ["O", 0.7503, 0.3222, 0.7948], ["Be", 0.0971, 0.4277, 0.7898], ["Zr", 0.7005, 0.8444, 0.8016], ["Be", 0.9181, 0.7936, 0.8922], ["O", 0.8397, 0.6593, 0.6687], ["Be", 0.6601, 0.0347, 0.8825], ["O", 0.2182, 0.1058, 0.7945], ["O", 0.8161, 0.1789, 0.7535], ["Zr", 0.8701, 0.1839, 0.8462], ["Be", 0.6936, 0.1802, 0.7389], ["O", 0.861, 0.6937, 0.9572], ["Be", 0.3728, 0.6372, 0.6999], ["O", 0.3259, 0.6427, 0.9616], ["O", 0.832, 0.8504, 0.9099], ["O", 0.51, 0.6085, 0.7811], ["O", 0.6531, 0.8219, 0.9588], ["O", 0.3676, 0.9078, 0.8485], ["Be", 0.5606, 0.4124, 0.6809], ["O", 0.527, 0.518, 0.6655], ["O", 0.6024, 0.2085, 0.9175], ["Zr", 0.1528, 0.9934, 0.7545], ["O", 0.2763, 0.6992, 0.9103], ["Be", 0.0342, 0.5457, 0.832], ["O", 0.5587, 0.1348, 0.7563], ["O", 0.6754, 0.8889, 0.7546], ["O", 0.8006, 0.8415, 0.7132], ["O", 0.0729, 0.2115, 0.8489], ["O", 0.7089, 0.551, 0.7492], ["Zr", 0.2277, 0.8095, 0.8822], ["Be", 0.5172, 0.9897, 0.8302], ["Zr", 0.9772, 0.8203, 0.6925], ["O", 0.9985, 0.48, 0.9568], ["O", 0.0692, 0.0314, 0.7146], ["O", 0.906, 0.3862, 0.8463], ["O", 0.0608, 0.6209, 0.8644], ["Be", 0.427, 0.8743, 0.6838], ["O", 0.0113, 0.0673, 0.7667], ["Be", 0.0276, 0.2815, 0.6801], ["O", 0.3252, 0.7025, 0.7626], ["Zr", 0.2356, 0.2239, 0.7018], ["Zr", 0.4813, 0.1463, 0.6983], ["O", 0.2844, 0.3564, 0.7371], ["Zr", 0.4848, 0.6099, 0.869], ["Zr", 0.6822, 0.6737, 0.9342], ["O", 0.1435, 0.5625, 0.809], ["O", 0.1387, 0.8427, 0.6691], ["O", 0.6598, 0.8024, 0.6636], ["O", 0.2336, 0.3954, 0.7976], ["Be", 0.6536, 0.7833, 0.7291], ["O", 0.2909, 0.4512, 0.8972], ["O", 0.8207, 0.1127, 0.8912], ["Zr", 0.178, 0.4877, 0.9305], ["O", 0.6218, 0.509, 0.9031], ["O", 0.0921, 0.4505, 0.756], ["Be", 0.8009, 0.4202, 0.8253], ["O", 0.8397, 0.1617, 0.9543], ["Zr", 0.824, 0.3313, 0.9307], ["Be", 0.1533, 0.3923, 0.7308], ["O", 0.5423, 0.9534, 0.9035], ["O", 0.0195, 0.017, 0.9586], ["O", 0.8523, 0.0291, 0.8175], ["O", 0.0872, 0.1124, 0.9051], ["O", 0.0082, 0.3918, 0.9032], ["O", 0.7005, 0.3686, 0.9608], ["O", 0.6563, 0.0635, 0.849], ["Be", 0.583, 0.6631, 0.6801], ["O", 0.1652, 0.3081, 0.6656]]}, "structure_after_r2scan": {"lattice_angstrom": [[9.567, 5.524, 0.0], [-9.567, 5.524, 0.0], [0.0, 0.0, 44.809]], "sites_fractional": [["Ga", 0.9983, 0.4992, 0.6203], ["Ga", 0.1612, 0.8372, 0.6293], ["Ga", 0.9907, 0.9942, 0.6262], ["Ga", 0.1709, 0.3319, 0.6253], ["Ga", 0.3378, 0.6744, 0.6298], ["Ga", 0.3293, 0.1644, 0.6274], ["Ga", 0.5027, 0.5023, 0.6247], ["Ga", 0.6642, 0.8315, 0.6239], ["Ga", 0.4973, 0.002, 0.625], ["Ga", 0.6568, 0.3303, 0.6274], ["Ga", 0.831, 0.6666, 0.6281], ["Ga", 0.8387, 0.1777, 0.6254], ["N", 0.1675, 0.6699, 0.6145], ["N", 0.3281, 0.9986, 0.612], ["N", 0.1617, 0.1609, 0.612], ["N", 0.3343, 0.506, 0.6134], ["N", 0.4977, 0.835, 0.6115], ["N", 0.4928, 0.3315, 0.611], ["N", 0.669, 0.6666, 0.6104], ["N", 0.8296, 0.0058, 0.6118], ["N", 0.6671, 0.1698, 0.6124], ["N", 0.8287, 0.4964, 0.613], ["N", 0.996, 0.8305, 0.6116], ["N", 0.0074, 0.3381, 0.6101], ["Ga", 0.1691, 0.6695, 0.5689], ["Ga", 0.3319, 0.0, 0.5687], ["Ga", 0.1663, 0.165, 0.5686], ["Ga", 0.3338, 0.5016, 0.569], ["Ga", 0.4995, 0.8335, 0.5683], ["Ga", 0.4984, 0.3326, 0.5682], ["Ga", 0.6676, 0.6665, 0.5678], ["Ga", 0.8332, 0.0008, 0.5683], ["Ga", 0.6665, 0.1671, 0.5686], ["Ga", 0.8308, 0.4998, 0.5683], ["Ga", 0.9996, 0.8328, 0.5687], ["Ga", 0.0012, 0.3329, 0.567], ["N", 0.0, 0.5, 0.5539], ["N", 0.1667, 0.8333, 0.5539], ["N", 0.0, 0.0, 0.5539], ["N", 0.1667, 0.3333, 0.5539], ["N", 0.3333, 0.6667, 0.5539], ["N", 0.3333, 0.1667, 0.5539], ["N", 0.5, 0.5, 0.5539], ["N", 0.6667, 0.8333, 0.5539], ["N", 0.5, 0.0, 0.5539], ["N", 0.6667, 0.3333, 0.5539], ["N", 0.8333, 0.6667, 0.5539], ["N", 0.8333, 0.1667, 0.5539], ["Ga", 0.0, 0.5, 0.5102], ["Ga", 0.1667, 0.8333, 0.5102], ["Ga", 0.0, 0.0, 0.5102], ["Ga", 0.1667, 0.3333, 0.5102], ["Ga", 0.3333, 0.6667, 0.5102], ["Ga", 0.3333, 0.1667, 0.5102], ["Ga", 0.5, 0.5, 0.5102], ["Ga", 0.6667, 0.8333, 0.5102], ["Ga", 0.5, 0.0, 0.5102], ["Ga", 0.6667, 0.3333, 0.5102], ["Ga", 0.8333, 0.6667, 0.5102], ["Ga", 0.8333, 0.1667, 0.5102], ["N", 0.1667, 0.6667, 0.496], ["N", 0.3333, 1.0, 0.496], ["N", 0.1667, 0.1667, 0.496], ["N", 0.3333, 0.5, 0.496], ["N", 0.5, 0.8333, 0.496], ["N", 0.5, 0.3333, 0.496], ["N", 0.6667, 0.6667, 0.496], ["N", 0.8333, 1.0, 0.496], ["N", 0.6667, 0.1667, 0.496], ["N", 0.8333, 0.5, 0.496], ["N", 0.0, 0.8333, 0.496], ["N", 1.0, 0.3333, 0.496], ["Ga", 0.1667, 0.6667, 0.4523], ["Ga", 0.3333, 1.0, 0.4523], ["Ga", 0.1667, 0.1667, 0.4523], ["Ga", 0.3333, 0.5, 0.4523], ["Ga", 0.5, 0.8333, 0.4523], ["Ga", 0.5, 0.3333, 0.4523], ["Ga", 0.6667, 0.6667, 0.4523], ["Ga", 0.8333, 1.0, 0.4523], ["Ga", 0.6667, 0.1667, 0.4523], ["Ga", 0.8333, 0.5, 0.4523], ["Ga", 0.0, 0.8333, 0.4523], ["Ga", 1.0, 0.3333, 0.4523], ["N", 0.0, 0.5, 0.438], ["N", 0.1667, 0.8333, 0.438], ["N", 0.0, 0.0, 0.438], ["N", 0.1667, 0.3333, 0.438], ["N", 0.3333, 0.6667, 0.438], ["N", 0.3333, 0.1667, 0.438], ["N", 0.5, 0.5, 0.438], ["N", 0.6667, 0.8333, 0.438], ["N", 0.5, 0.0, 0.438], ["N", 0.6667, 0.3333, 0.438], ["N", 0.8333, 0.6667, 0.438], ["N", 0.8333, 0.1667, 0.438], ["Ga", 0.0, 0.5, 0.3943], ["Ga", 0.1667, 0.8333, 0.3943], ["Ga", 0.0, 0.0, 0.3943], ["Ga", 0.1667, 0.3333, 0.3943], ["Ga", 0.3333, 0.6667, 0.3943], ["Ga", 0.3333, 0.1667, 0.3943], ["Ga", 0.5, 0.5, 0.3943], ["Ga", 0.6667, 0.8333, 0.3943], ["Ga", 0.5, 0.0, 0.3943], ["Ga", 0.6667, 0.3333, 0.3943], ["Ga", 0.8333, 0.6667, 0.3943], ["Ga", 0.8333, 0.1667, 0.3943], ["N", 0.1667, 0.6667, 0.38], ["N", 0.3333, 1.0, 0.38], ["N", 0.1667, 0.1667, 0.38], ["N", 0.3333, 0.5, 0.38], ["N", 0.5, 0.8333, 0.38], ["N", 0.5, 0.3333, 0.38], ["N", 0.6667, 0.6667, 0.38], ["N", 0.8333, 1.0, 0.38], ["N", 0.6667, 0.1667, 0.38], ["N", 0.8333, 0.5, 0.38], ["N", 0.0, 0.8333, 0.38], ["N", 1.0, 0.3333, 0.38], ["H", 0.3333, 1.0, 0.3573], ["H", 0.1667, 0.1667, 0.3573], ["H", 0.3333, 0.5, 0.3573], ["H", 0.5, 0.8333, 0.3573], ["H", 0.6667, 0.6667, 0.3573], ["H", 0.6667, 0.1667, 0.3573], ["H", 0.8333, 0.5, 0.3573], ["H", 0.0, 0.8333, 0.3573], ["H", 1.0, 0.3333, 0.3573], ["Ga", 0.0005, 0.4969, 0.9983], ["Ga", 0.1673, 0.8355, 0.0007], ["Ga", 0.0031, 0.9998, 0.0003], ["Ga", 0.1682, 0.3318, 0.9985], ["Ga", 0.3313, 0.6607, 0.0025], ["Ga", 0.3375, 0.167, 0.0024], ["Ga", 0.5029, 0.4983, 0.0007], ["Ga", 0.6661, 0.8323, 0.0007], ["Ga", 0.4984, 0.9988, 0.9984], ["Ga", 0.6726, 0.3372, 0.0014], ["Ga", 0.8388, 0.6684, 0.9997], ["Ga", 0.8357, 0.1652, 0.9975], ["N", 0.1648, 0.6655, 0.0138], ["N", 0.3355, 0.9988, 0.0149], ["N", 0.169, 0.167, 0.0143], ["N", 0.3356, 0.4954, 0.0149], ["N", 0.4995, 0.8325, 0.0143], ["N", 0.5045, 0.3339, 0.0153], ["N", 0.6704, 0.6671, 0.014], ["N", 0.8343, 0.9998, 0.0133], ["N", 0.6684, 0.1649, 0.0128], ["N", 0.8395, 0.5038, 0.0145], ["N", 0.0001, 0.8342, 0.0153], ["N", 0.0001, 0.3305, 0.0136], ["Ga", 0.1654, 0.6662, 0.0576], ["Ga", 0.3339, 0.9995, 0.0581], ["Ga", 0.1667, 0.1672, 0.0578], ["Ga", 0.3333, 0.4984, 0.0581], ["Ga", 0.5001, 0.8339, 0.0578], ["Ga", 0.5008, 0.3337, 0.0584], ["Ga", 0.6676, 0.6668, 0.0577], ["Ga", 0.8337, 0.0007, 0.0574], ["Ga", 0.667, 0.1658, 0.0571], ["Ga", 0.835, 0.5013, 0.0578], ["Ga", 0.9997, 0.8334, 0.0582], ["Ga", 0.9999, 0.3329, 0.0571], ["N", 0.0, 0.5, 0.0722], ["N", 0.1667, 0.8333, 0.0722], ["N", 0.0, 0.0, 0.0722], ["N", 0.1667, 0.3333, 0.0722], ["N", 0.3333, 0.6667, 0.0722], ["N", 0.3333, 0.1667, 0.0722], ["N", 0.5, 0.5, 0.0722], ["N", 0.6667, 0.8333, 0.0722], ["N", 0.5, 0.0, 0.0722], ["N", 0.6667, 0.3333, 0.0722], ["N", 0.8333, 0.6667, 0.0722], ["N", 0.8333, 0.1667, 0.0722], ["Ga", 0.0, 0.5, 0.1159], ["Ga", 0.1667, 0.8333, 0.1159], ["Ga", 0.0, 0.0, 0.1159], ["Ga", 0.1667, 0.3333, 0.1159], ["Ga", 0.3333, 0.6667, 0.1159], ["Ga", 0.3333, 0.1667, 0.1159], ["Ga", 0.5, 0.5, 0.1159], ["Ga", 0.6667, 0.8333, 0.1159], ["Ga", 0.5, 0.0, 0.1159], ["Ga", 0.6667, 0.3333, 0.1159], ["Ga", 0.8333, 0.6667, 0.1159], ["Ga", 0.8333, 0.1667, 0.1159], ["N", 0.1667, 0.6667, 0.1302], ["N", 0.3333, 1.0, 0.1302], ["N", 0.1667, 0.1667, 0.1302], ["N", 0.3333, 0.5, 0.1302], ["N", 0.5, 0.8333, 0.1302], ["N", 0.5, 0.3333, 0.1302], ["N", 0.6667, 0.6667, 0.1302], ["N", 0.8333, 1.0, 0.1302], ["N", 0.6667, 0.1667, 0.1302], ["N", 0.8333, 0.5, 0.1302], ["N", 0.0, 0.8333, 0.1302], ["N", 1.0, 0.3333, 0.1302], ["Ga", 0.1667, 0.6667, 0.1739], ["Ga", 0.3333, 1.0, 0.1739], ["Ga", 0.1667, 0.1667, 0.1739], ["Ga", 0.3333, 0.5, 0.1739], ["Ga", 0.5, 0.8333, 0.1739], ["Ga", 0.5, 0.3333, 0.1739], ["Ga", 0.6667, 0.6667, 0.1739], ["Ga", 0.8333, 1.0, 0.1739], ["Ga", 0.6667, 0.1667, 0.1739], ["Ga", 0.8333, 0.5, 0.1739], ["Ga", 0.0, 0.8333, 0.1739], ["Ga", 1.0, 0.3333, 0.1739], ["N", 0.0, 0.5, 0.1882], ["N", 0.1667, 0.8333, 0.1882], ["N", 0.0, 0.0, 0.1882], ["N", 0.1667, 0.3333, 0.1882], ["N", 0.3333, 0.6667, 0.1882], ["N", 0.3333, 0.1667, 0.1882], ["N", 0.5, 0.5, 0.1882], ["N", 0.6667, 0.8333, 0.1882], ["N", 0.5, 0.0, 0.1882], ["N", 0.6667, 0.3333, 0.1882], ["N", 0.8333, 0.6667, 0.1882], ["N", 0.8333, 0.1667, 0.1882], ["Ga", 0.0, 0.5, 0.2318], ["Ga", 0.1667, 0.8333, 0.2318], ["Ga", 0.0, 0.0, 0.2318], ["Ga", 0.1667, 0.3333, 0.2318], ["Ga", 0.3333, 0.6667, 0.2318], ["Ga", 0.3333, 0.1667, 0.2318], ["Ga", 0.5, 0.5, 0.2318], ["Ga", 0.6667, 0.8333, 0.2318], ["Ga", 0.5, 0.0, 0.2318], ["Ga", 0.6667, 0.3333, 0.2318], ["Ga", 0.8333, 0.6667, 0.2318], ["Ga", 0.8333, 0.1667, 0.2318], ["N", 0.1667, 0.6667, 0.2461], ["N", 0.3333, 1.0, 0.2461], ["N", 0.1667, 0.1667, 0.2461], ["N", 0.3333, 0.5, 0.2461], ["N", 0.5, 0.8333, 0.2461], ["N", 0.5, 0.3333, 0.2461], ["N", 0.6667, 0.6667, 0.2461], ["N", 0.8333, 1.0, 0.2461], ["N", 0.6667, 0.1667, 0.2461], ["N", 0.8333, 0.5, 0.2461], ["N", 0.0, 0.8333, 0.2461], ["N", 1.0, 0.3333, 0.2461], ["H", 0.3333, 1.0, 0.2689], ["H", 0.1667, 0.1667, 0.2689], ["H", 0.3333, 0.5, 0.2689], ["H", 0.5, 0.8333, 0.2689], ["H", 0.6667, 0.6667, 0.2689], ["H", 0.6667, 0.1667, 0.2689], ["H", 0.8333, 0.5, 0.2689], ["H", 0.0, 0.8333, 0.2689], ["H", 1.0, 0.3333, 0.2689], ["O", 0.7696, 0.0349, 0.6939], ["Zr", 0.8972, 0.0401, 0.9267], ["O", 0.32, 0.1588, 0.6687], ["Be", 0.9582, 0.6872, 0.8482], ["O", 0.8407, 0.6697, 0.8702], ["O", 0.2227, 0.5352, 0.7132], ["O", 0.6778, 0.2033, 0.7071], ["O", 0.5128, 0.6576, 0.7124], ["Zr", 0.5202, 0.3259, 0.9329], ["O", 0.953, 0.2741, 0.8018], ["O", 0.4811, 0.9716, 0.9576], ["O", 0.0908, 0.8433, 0.8462], ["Be", 0.5729, 0.2176, 0.786], ["O", 0.3396, 0.6401, 0.8485], ["Zr", 0.4296, 0.9051, 0.7622], ["Zr", 0.8638, 0.6426, 0.7737], ["O", 0.4199, 0.9131, 0.7168], ["Zr", 0.8698, 0.044, 0.7336], ["O", 0.2999, 0.1483, 0.8504], ["O", 0.3565, 0.1722, 0.9615], ["O", 0.4991, 0.3249, 0.7861], ["O", 0.4045, 0.4132, 0.8502], ["O", 0.0054, 0.7779, 0.7415], ["O", 0.1452, 0.8561, 0.9609], ["O", 0.0475, 0.8189, 0.91], ["Zr", 0.3363, 0.6115, 0.8046], ["O", 0.9331, 0.9473, 0.6649], ["Be", 0.784, 0.9093, 0.6811], ["O", 0.1666, 0.3405, 0.9579], ["O", 0.4807, 0.3405, 0.7113], ["O", 0.3023, 0.0936, 0.7275], ["Be", 0.4839, 0.0404, 0.9215], ["O", 0.6701, 0.4092, 0.8482], ["O", 0.3453, 0.2274, 0.9083], ["O", 0.2571, 0.9067, 0.7789], ["O", 0.3208, 0.977, 0.9108], ["O", 0.4783, 0.0045, 0.6656], ["Zr", 0.4833, 0.4469, 0.7543], ["Be", 0.7672, 0.1677, 0.6873], ["O", 0.5038, 0.8725, 0.8036], ["Be", 0.832, 0.2596, 0.7825], ["O", 0.0308, 0.2446, 0.7134], ["O", 0.8266, 0.7769, 0.7902], ["Be", 0.7365, 0.5099, 0.8796], ["O", 0.5355, 0.498, 0.9598], ["Zr", 0.0795, 0.1807, 0.8046], ["O", 0.8847, 0.2577, 0.6642], ["Zr", 0.4619, 0.7988, 0.9361], ["O", 0.6077, 0.7194, 0.8379], ["Be", 0.0078, 0.7679, 0.9437], ["Zr", 0.2562, 0.9783, 0.8233], ["O", 0.5366, 0.6984, 0.9096], ["Zr", 0.2004, 0.0398, 0.9319], ["O", 0.9065, 0.5818, 0.8171], ["Be", 0.1984, 0.5798, 0.744], ["O", 0.3683, 0.7176, 0.671], ["O", 0.6027, 0.3147, 0.6662], ["Zr", 0.483, 0.3018, 0.8311], ["Be", 0.9478, 0.4621, 0.8803], ["O", 0.8186, 0.4495, 0.8986], ["O", 0.4837, 0.1151, 0.8149], ["Zr", 0.2326, 0.2644, 0.8779], ["O", 0.7378, 0.315, 0.7955], ["Be", 0.0855, 0.4171, 0.7903], ["Zr", 0.6884, 0.8396, 0.8025], ["Be", 0.9122, 0.7888, 0.8923], ["O", 0.8333, 0.6556, 0.6688], ["Be", 0.6505, 0.0299, 0.883], ["O", 0.2027, 0.0954, 0.7955], ["O", 0.8041, 0.1715, 0.7541], ["Zr", 0.8602, 0.178, 0.8473], ["Be", 0.682, 0.1732, 0.7396], ["O", 0.8559, 0.6895, 0.9574], ["Be", 0.3631, 0.631, 0.7001], ["O", 0.3213, 0.6379, 0.962], ["O", 0.8263, 0.8445, 0.9101], ["O", 0.4943, 0.598, 0.781], ["O", 0.6495, 0.818, 0.9589], ["O", 0.358, 0.9028, 0.8493], ["Be", 0.5525, 0.4065, 0.6813], ["O", 0.5211, 0.5136, 0.6659], ["O", 0.5946, 0.2009, 0.9174], ["Zr", 0.1426, 0.9868, 0.755], ["O", 0.2697, 0.6929, 0.9107], ["Be", 0.0226, 0.5373, 0.8324], ["O", 0.547, 0.1274, 0.7569], ["O", 0.6629, 0.8814, 0.7549], ["O", 0.7904, 0.8352, 0.7135], ["O", 0.0621, 0.2051, 0.8499], ["O", 0.6963, 0.5432, 0.7503], ["Zr", 0.2193, 0.8016, 0.8827], ["Be", 0.5068, 0.9845, 0.8308], ["Zr", 0.9698, 0.8146, 0.6931], ["O", 0.9931, 0.4744, 0.957], ["O", 0.0593, 0.0246, 0.7151], ["O", 0.8952, 0.3796, 0.8469], ["O", 0.0518, 0.613, 0.8649], ["Be", 0.4183, 0.8681, 0.6842], ["O", 0.9985, 0.0589, 0.767], ["Be", 0.0196, 0.2762, 0.6805], ["O", 0.3125, 0.6946, 0.7631], ["Zr", 0.2251, 0.2157, 0.702], ["Zr", 0.4722, 0.1405, 0.6989], ["O", 0.2723, 0.3464, 0.7374], ["Zr", 0.4691, 0.6033, 0.8696], ["Zr", 0.6761, 0.6673, 0.9341], ["O", 0.1301, 0.5528, 0.8092], ["O", 0.1317, 0.8386, 0.6695], ["O", 0.6526, 0.7976, 0.6638], ["O", 0.219, 0.385, 0.7983], ["Be", 0.6427, 0.777, 0.7295], ["O", 0.2829, 0.4458, 0.8977], ["O", 0.8097, 0.108, 0.8925], ["Zr", 0.1708, 0.4829, 0.931], ["O", 0.615, 0.5021, 0.9038], ["O", 0.082, 0.4412, 0.7564], ["Be", 0.7892, 0.4131, 0.8259], ["O", 0.8358, 0.1576, 0.9549], ["Zr", 0.8172, 0.3228, 0.9308], ["Be", 0.1427, 0.3838, 0.7312], ["O", 0.532, 0.9451, 0.9035], ["O", 0.0134, 0.0121, 0.959], ["O", 0.8439, 0.0223, 0.8185], ["O", 0.0791, 0.1056, 0.9056], ["O", 0.0008, 0.3846, 0.9035], ["O", 0.6942, 0.3611, 0.9608], ["O", 0.6467, 0.0571, 0.8496], ["Be", 0.5754, 0.6587, 0.6806], ["O", 0.1575, 0.3035, 0.6659]]}, "definitions": "The barrier for holes is the channel's valence edge less the insulator's, and that for electrons is the insulator's conduction edge less the channel's. By our own rule, the glass's valence edge passes over one filled level for every 20 anions, which in oxides usually puts it 0.2 to 0.7 eV under the highest, and with nitrogen can put it further. Its conduction edge passes over up to as many empty levels that are spread over fewer than ten atoms.", "run_times": ["r²SCAN and HSE06 on the channel's crystal (4 atoms): 11 s on 16 vCPUs (Intel Xeon).", "melt, quench and vibrations of the glass with PET-MAD, 6 runs (115 atoms): 1,049 to 3,280 s each on 4 vCPUs (AMD EPYC, Intel Xeon).", "r²SCAN relaxation of the glass in the DFT code, 6 runs (115 atoms): 118 to 645 s each on 16 vCPUs (AMD EPYC, Intel Xeon).", "levels of the glass in the DFT code, once with HSE06 and twice with dielectric-dependent PBE0, 6 runs (115 atoms): 189 to 731 s each on 16 vCPUs (AMD EPYC, Intel Xeon).", "melt and quench of the insulator on the channel with PET-MAD, 10 runs (297 atoms): 646 to 1,842 s each on 16 vCPUs (AMD EPYC, Intel Xeon).", "r²SCAN relaxation of the stack in the DFT code, 10 runs (387 atoms): 262 to 684 s each on 16 vCPUs (AMD EPYC, Intel Xeon)."]}